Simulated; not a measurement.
{"formula": "Sc2SiS", "space_group": "Cmcm", "property": "electron–phonon coupling and superconductivity", "method": {"name": "Harmonic phonons and their coupling to the electrons by linear response in r²SCAN, without spin–orbit coupling, and then the isotropic Eliashberg equations, with an assumed μ* of 0.13, the conventional value (arXiv:cond-mat/9604124), which we take at the phonons' root mean square energy", "program": "dft", "known_error": "In our tests on 39 superconductors it gave 0.3 to 5.5 times the measured transition temperature, and typically 1.3 times, on 20 its λ was typically 1.5 times the value inferred from experiment, and a few metals that hardly superconduct, or don't, got transitions of up to 12 K."}, "notes": ["The mesh of phonons stands for a supercell 11 Å wide. The electrons' smearing of 0.4 eV, with which the phonons were calculated, can hide a weak charge-density wave. For the sums over the Fermi surface, the phonons and their coupling were interpolated onto a much denser mesh.", "A transition temperature of zero means that none was found down to 0.1 K."], "caution": "Some of these results are doubtful; see the notes after them.", "values": {"electron_phonon_coupling_lambda": 0.31, "lambda_by_the_element_that_moves": {"Sc": 0.19, "Si": 0.06, "S": 0.06}, "three_lowest_branches_share_of_lambda_percent": 21, "most_strongly_coupled_share_of_the_zone_that_gives_half_of_lambda_percent": 45, "superconducting_temperature_K": 0.0, "superconducting_temperature_at_other_mu_star_K": {"0.10": 0.15, "0.16": 0}, "superconducting_temperature_anisotropic_K": 0.0, "sommerfeld_coefficient_with_phonon_enhancement_mJ_per_K2_per_mol_of_formula_units": 5.3, "states_of_both_spins_at_fermi_level_per_eV_per_atom": 0.43, "plasma_energy_eV": 3.0, "root_mean_square_fermi_speed_1e6_m_per_s": 0.38, "coupling_weighted_logarithmic_mean_phonon_energy_meV": 24, "coupling_weighted_root_mean_square_phonon_energy_meV": 27, "lambda_times_mean_square_phonon_energy_meV2": 220, "phonon_energy_below_which_half_of_lambda_lies_meV": 23, "highest_phonon_energy_meV": 48}, "structure": {"cell": {"a": 3.81, "b": 20.342, "c": 3.697}, "sites": [["Sc", "4c", 0, 0.0663, 0.25], ["Sc", "4c", 0, 0.3228, 0.25], ["Si", "4c", 0, 0.4586, 0.25], ["S", "4c", 0, 0.1918, 0.25]], "relaxed_in": "r²SCAN", "starting_structure": "a calculated one from the Alexandria database"}, "ground_state": {"method": "r²SCAN", "program": "dft", "energy_above_hull_meV_per_atom": 0, "magnetic_order": "none"}, "notes_on_the_results": {"notes": ["With an eighth of the points on the mesh for the Fermi surface, λ comes out within 1%. The full mesh's density of states is within 3% of the converged one. The phonons' own mesh wasn't refined. The phonons were calculated directly at none of the wavevectors that would double the primitive cell, so an instability there could be missed."]}, "run_times": {"this_property": ["r²SCAN single point, 2 runs (8 atoms): 4 s (60 k-points) and 15 s (640 k-points) on 4 vCPUs (Intel Xeon 6975P-C).", "r²SCAN relaxation (8 atoms, 288 k-points, 2 steps): 21 s on 4 vCPUs (Intel Xeon Platinum 8259CL).", "r²SCAN DFPT electron–phonon coupling with its ground state, Boltzmann resistivity and Eliashberg equations (8 atoms, 243 k-points, 9-point q-mesh, 4,608-point fine k- and q-mesh): 35 min on 60 vCPUs (Intel Xeon).", "Together these used 35 vCPU-hours."]}}